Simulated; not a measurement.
{"formula": "BiOCl", "space_group": "P4/nmm", "property": "the optical frequencies, with the atoms that move in each", "method": {"name": "lattice dynamics at Γ, starting from the crystal as relaxed in vdW-DF2", "program": "VASP 6.6.1", "run_in": "vdW-DF2", "as_run": ["VASP calculated the vibrations at Γ from displacements in vdW-DF2, for the relaxed crystal."], "in_general": "The harmonic frequencies at the zone centre of the primitive cell are calculated in the ground state's own method and magnetic order, for a metal or an insulator. They leave out the longitudinal shift, anharmonicity and the rest of the zone, so they can't show that a crystal is stable. Against 15 or more crystals' measurements, r²SCAN's and HSE06's highest frequency was typically 2 or 3% off, more if soft. Our DFT code gives the force constants, or VASP the forces on displaced atoms, from which our own scripts take them. The scripts impose the crystal's symmetry and the acoustic sum rule, and find the modes."}, "notes": ["VASP calculated the vibrations at Γ from displacements in vdW-DF2, for the relaxed crystal."], "values": {"lowest_optical_vibration_at_Γ_in_cm⁻¹": 60, "highest_vibration_at_Γ_without_the_longitudinal_shift_in_cm⁻¹": 437}, "structure": {"origin_choice": 2, "cell": {"a": 4.016, "c": 7.729}, "sites": [["Bi", "2c", 0.25, 0.25, 0.1674], ["O", "2a", 0.75, 0.25, 0], ["Cl", "2c", 0.25, 0.25, 0.6498]], "relaxed_in": "vdW-DF2", "starting_structure": "a measured one from the Crystallography Open Database"}, "notes_on_the_results": {"notes": ["Optical vibrations at Γ in cm⁻¹, each with the element that has the largest share of its kinetic energy: 60 (×2, 100% Bi), 61 (×2, 79% Cl), 122 (84% Cl), 125 (×2, 99% Cl), 134 (78% Bi), 185 (78% Cl), 253 (×2, 90% O), 355 (100% O), 410 (×2, 100% O), 437 (94% O). In a polar crystal these are the transverse frequencies.", "Each element's frequency in cm⁻¹, if one of its atoms moved in every primitive cell, all in step, with the other atoms held, as a root mean square over sites and directions: Bi 85, O 355 and Cl 125. The root mean square of all the frequencies at Γ, with the three acoustic ones as zero, is 223 cm⁻¹."]}, "run_times": {"this_calculation": ["VASP, vdW-DF2 forces in one displaced cell for Γ phonons, 8 runs (6 atoms, 128 k-points): 68 s to 1.8 min each on 16 vCPUs, summing to 11 min."]}}